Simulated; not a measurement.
{"formula": "Sc7S", "space_group": "Cmcm", "property": "phonon-limited electrical resistivity", "method": {"name": "An attempt at harmonic phonons and their coupling to each spin's electrons by linear response in PBEsol, without spin–orbit coupling", "program": "dft", "known_error": "It leaves out magnons and disorder of the spins, and in our tests it gave 0.24 to 0.79 times the measured resistivities of seven magnets that are ordered at 300 K, and Fe's current a polarisation of 21%, against 77% measured in a film (arXiv:2412.20531)."}, "notes": ["It's in PBEsol since we don't run r²SCAN's linear response on magnets."], "caution": "The crystal's structure or ground state is in some doubt; see the notes after the results.", "structure": {"cell": {"a": 3.516, "b": 11.473, "c": 17.849}, "sites": [["Sc", "4c", 0, 0.0346, 0.25], ["Sc", "8f", 0, 0.1446, 0.0153], ["Sc", "8f", 0, 0.2522, 0.6558], ["Sc", "8f", 0, 0.476, 0.1101], ["S", "4c", 0, 0.3558, 0.25]], "relaxed_in": "r²SCAN", "starting_structure": "a guess, made by putting other elements into a known structure and scaling its cell"}, "values": {"resistivity_300K_microohm_cm": null}, "ground_state": {"method": "r²SCAN", "program": "dft", "energy_above_hull_meV_per_atom": 58, "magnetic_order": "ferromagnetic", "kind_of_order_is_decided_in_this_method": false}, "notes_on_the_results": {"notes": ["No value is given. PBEsol loses its moments, so the response would be of another state than the ground state's. Either state may be the real one.", "The remaining notes are on the crystal's structure and ground state.", "The magnetic order is undecided, since the lowest states are too close to rank with confidence. DFT often gives a metal weak moments that the real one lacks, so this one's may not be real.", "In its magnetic order, a distortion shifts atoms by up to 0.02 Å, which is averaged out in the structure that is given."]}, "run_times": {"this_property": ["PBEsol single point, 2 runs (16 atoms): 49 s (300 k-points) and 80 s (40 k-points, spin-polarised) on 4 vCPUs (Intel Xeon).", "PBEsol single point (16 atoms, 300 k-points, spin-polarised): 1.8 min on 16 vCPUs (Intel Xeon).", "PBEsol relaxation (16 atoms, 225 k-points, 8 steps): 59 s on 16 vCPUs (Intel Xeon).", "Together these used 53 vCPU-minutes."]}}